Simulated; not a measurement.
{"formula": "Ta2Cr3Mn", "space_group": "R-3m", "property": "electric field gradients and quadrupole couplings", "method": {"name": "r²SCAN", "program": "dft", "known_error": "In our tests on 74 crystals, none a known magnet or with a U, 83 quadrupole couplings lay typically 10% from the measured ones, but small ones can be far off, and in four salts with nearly degenerate d orbitals Fe's Mössbauer splittings were mostly 1.6 to 3 times too large."}, "notes": ["The gradients are for atoms at rest. Vzz is the tensor's principal value of largest size. A coupling is the size of eQVzz/h, for the isotope's tabulated quadrupole moment Q (Stone, IAEA, INDC(NDS)-0833, 2021).", "Spin–orbit coupling is left out, which can move the gradients at and beside Ta. In our tests it moved some heavy elements' by next to nothing, and Bi's in Bi₂Se₃ by over half.", "The remaining notes are on the crystal's structure and ground state.", "r²SCAN puts the magnetic metals Cr, Fe and Co too low in energy beside many of their compounds, so one that has been made can seem unstable, most of all where that element is among its competing phases.", "r²SCAN can give a metal moments that are too large, or that the real one lacks, and can choose the wrong order."], "caution": "Some of these results are doubtful; see the notes after them.", "structure": {"cell": {"a": 4.815, "c": 12.255}, "sites": [["Ta", "6c", 0, 0, 0.3758], ["Cr", "9d", 0.5, 0, 0.5], ["Mn", "3a", 0, 0, 0]], "relaxed_in": "r²SCAN", "starting_structure": "a calculated one from the Alexandria database"}, "values": {"sites": {"Ta": {"Vzz_1e21_V_per_m2": -0.82, "asymmetry": 0.81, "isotope": "181Ta", "quadrupole_coupling_size_MHz": 63.0, "highest_NQR_line_MHz": 12.5}, "Cr": {"Vzz_1e21_V_per_m2": 1.35, "asymmetry": 0.78, "isotope": "53Cr", "quadrupole_coupling_size_MHz": 4.9, "highest_NQR_line_MHz": 2.69}, "Mn": {"Vzz_1e21_V_per_m2": -1.67, "asymmetry": 0.47, "Vzz_axis": "along c", "isotope": "55Mn", "quadrupole_coupling_size_MHz": 13.3, "highest_NQR_line_MHz": 3.84}}}, "ground_state": {"method": "r²SCAN", "program": "dft", "energy_above_hull_meV_per_atom": 90, "magnetic_order": "antiferromagnetic"}, "notes_on_the_results": {"notes": ["By Löwdin's projections, Mn's d orbitals hold 5.76 electrons, and dxy + dx²−y² − (dxz + dyz)/2 − dz² is −0.03, with z along the axis of Vzz. These counts move charge from anions to cations, so they compare only between sites with like neighbours, and to about 0.03 electron. A positive imbalance makes Vzz more positive, but uneven p orbitals, which aren't counted, often outweigh it.", "At Ta and Cr, a coarser mesh of k-points may change the gradient by up to a quarter, or by 0.04 × 10²¹ V/m² where it is small.", "The gradients are those of the magnetic state, whose order, uneven filling of the orbitals or slight distortion can give a site a gradient or an asymmetry that the structure's symmetry forbids. Where it makes a site's atoms differ, the largest is given. Vzz runs from −1.13 to +1.35 at Cr. An NQR line leaves out the hyperfine field of that order, which would split it.", "Where the asymmetry is near 1, Vzz's sign and axis say little."]}, "run_times": {"this_property": ["r²SCAN single point with electric field gradients, 2 runs (12 atoms, spin-polarised): 37 s (500 k-points) and 82 s (1,183 k-points) on 16 vCPUs (AMD EPYC).", "r²SCAN single point (12 atoms, 500 k-points, spin-polarised): 47 s on 16 vCPUs (AMD EPYC).", "Together these used 44 vCPU-minutes."]}}